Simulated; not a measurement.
{"formula": "YbPtP", "space_group": "P-6m2", "property": "plasma frequency and Fermi velocity", "method": {"name": "r²SCAN", "program": "The DFT code and BoltzTraP2 26.3.1", "known_error": "In our tests on 28 metals, its plasma frequencies missed the measured ones by 13% in the median and were mostly too high, most of all in the magnets Fe and FeSn, at 1.7 and 2.6 times the measured."}, "notes": ["BoltzTraP2 interpolated the bands from 725 irreducible k-points. The sums over the Fermi surface are at 300 K, without spin–orbit coupling, averaged over magnetic domains. The plasma frequency is Drude's, unscreened. All electrons are taken to have one mean free path λ, which isn't calculated. Correlations that make electrons heavier are left out.", "These are the figures of the magnetic order that is given, and can change much with that order.", "The remaining notes are on the crystal's structure and ground state.", "A real form can lie above another if it is made at high pressure or temperature. DFT can also misrank two forms, as r²SCAN puts rutile above anatase, and hcp Co above bcc.", "r²SCAN binds trivalent Yb too weakly, by about 0.6 eV for each Yb atom beyond its usual error, and divalent YbCl₂ by 0.4, in our tests against measurement. It also puts Yb's filled 4f levels too high, which narrows the gap of a compound of divalent Yb or closes it."], "caution": "The crystal's structure or ground state is in some doubt; see the notes after the results.", "structure": {"cell": {"a": 4.072, "c": 3.994}, "sites": [["Yb", "1a", 0, 0, 0], ["Pt", "1d", "1/3", "2/3", 0.5], ["P", "1f", "2/3", "1/3", 0.5]], "relaxed_in": "r²SCAN", "starting_structure": "a calculated one from the Materials Project"}, "values": {"plasma_frequency_eV": 2.77, "rms_fermi_velocity_1e5_m_per_s": 1.85, "resistivity_times_mean_free_path_1e-16_ohm_m2": 16.9, "lowest_plasma_frequency_eV": 1.45, "highest_plasma_frequency_eV": 3.24, "resistivity_times_mean_free_path_along_best_axis_1e-16_ohm_m2": 13.5, "resistivity_times_mean_free_path_along_worst_axis_1e-16_ohm_m2": 34.8}, "ground_state": {"method": "r²SCAN", "program": "dft", "energy_above_hull_meV_per_atom": 12, "magnetic_order": "antiferromagnetic"}, "notes_on_the_results": {"notes": ["The plasma frequency is 3.24 eV in the ab plane and 1.45 along c, with a root mean square of 2.77. On their own k-mesh, these sums have 1.63 states per eV and atom at the Fermi level.", "The resistivity times λ is 13.5 × 10⁻¹⁶ Ω m² in the ab plane and 34.8 along c, with a harmonic mean of 16.9.", "The remaining notes are on the crystal's structure and ground state.", "The crystal lies 12 meV per atom above another structure of this formula, one from OQMD in space group I4_1md.", "DFT often gives a metal weak moments that the real one lacks, so this one's may not be real.", "Spin–orbit coupling takes the ground state's density of states at the Fermi level from 1.34 to 2.79 per eV per atom. So large a change may come from a sharp peak, and is then unreliable.", "Spin–orbit coupling takes the ground state's largest spin moment from 0.34 to 0.12 μB."]}, "run_times": {"this_property": ["r²SCAN single point with band energies, 5 runs (6 atoms, 720 k-points, spin-polarised): from 42 s (bands at 120 k-points) to 93 s (bands at 725 k-points) on 16 vCPUs (AMD EPYC), summing to 5.6 min.", "BoltzTraP2, band interpolation and Boltzmann transport, 3 runs (6 atoms, 18 bands): from 10 s (120 irreducible k-points) to 17 s (725 irreducible k-points) on 4 vCPUs (AMD EPYC), summing to 41 s.", "Together these used 92 vCPU-minutes."]}}